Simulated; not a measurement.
{"formula": "CaMnOS", "space_group": "P6_3mc", "property": "band gap", "method": {"name": "HSE06, without phonons or spin–orbit coupling", "program": "dft", "known_error": "In our tests on 44 magnetic insulators of 3d metals, HSE06 missed the measured gap, mostly an edge of absorption, by 0.7 eV on average, and was usually too wide."}, "notes": ["Whether the gap is direct is judged in the zone of the magnetic cell, which is 4 times as large as the crystal's primitive cell and folds its bands.", "Excitations within a partly filled d shell can absorb light far below this gap.", "The remaining notes are on the crystal's structure and ground state.", "r²SCAN can choose the wrong magnetic order, or give one to a crystal that really has none."], "caution": "The crystal's structure or ground state is in some doubt; see the notes after the results.", "values": {"band_gap_eV": 3.72, "gap_type": "direct", "least_direct_gap_eV": 3.72}, "structure": {"cell": {"a": 3.767, "c": 11.571}, "sites": [["Ca", "2b", "1/3", "2/3", 0], ["Mn", "2a", 0, 0, 0.2322], ["O", "2a", 0, 0, 0.0656], ["S", "2b", "1/3", "2/3", 0.3215]], "relaxed_in": "r²SCAN", "starting_structure": "a calculated one from the Open Quantum Materials Database"}, "ground_state": {"method": "r²SCAN", "program": "dft", "energy_above_hull_meV_per_atom": 0, "band_gap_eV": 2.48, "magnetic_order": "antiferromagnetic"}, "notes_on_the_results": {"notes": ["The remaining notes are on the crystal's structure and ground state.", "A non-collinear magnetic order, of which none was calculated, is likely to be lower.", "In its magnetic order, a distortion shifts atoms by up to 0.03 Å, which is averaged out in the structure that is given."]}, "run_times": {"this_property": ["HSE06 single point with band energies (32 atoms, 18 k-points, bands at 7 k-points, spin-polarised): 3.9 min on 32 vCPUs (Intel Xeon)."]}}